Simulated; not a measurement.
{"material": "amorphous Nb₀.₇La₀.₃O₂.₂ on 4H-SiC", "family": "amorphous insulators on GaN and silicon carbide", "design": {"channel": "4H-SiC", "host": "Nb", "guest": "La", "share": 0.3, "nitrogen": 0}, "what": "one cell of amorphous Nb₀.₇La₀.₃O₂.₂", "formula": "La9Nb21O66", "method": "Quenched from the melt with the learned potential PET-MAD, which also gave the vibrations, and relaxed with its cell in r²SCAN (our DFT code). The gap with vibrations is from one snapshot, so its difference from the gap at rest is noisy. A gap is at Γ. It passes over one filled level for every 20 anions, and up to as many empty ones that are spread over fewer than ten atoms. The number of empty levels that are passed over is 0 in r²SCAN, 0 in HSE06, and in dielectric-dependent PBE0 0 at rest and 3 in the snapshot. So those four gaps may not all end on the same level. With no empty level passed over in each, and the same filled ones, the gaps would be 3.70, 4.74, 5.35 and 4.60 eV. Our DFT code is version 0.2.0, and VASP is version 6.6.1, in our patched build r10. PET-MAD gives forces in two ways, as the gradient of its energy and by a quicker direct prediction, which needn't agree with it. This cell was quenched with the gradient, and the glasses in the method's own check against measurements with the direct forces. The optical permittivity is from r²SCAN in VASP.", "check_against_measurements": {"summary": "Barriers for holes were compared with 18 photoemission values from three groups, mostly of simple oxides on GaN. A change of insulator within one group's values was 0.63 eV off, against 1.03 eV for predicting no change, but among the metal oxides alone it was hardly better than predicting no change. Barriers for electrons failed the same check (1.6 eV off, no better than no change), and oxynitrides, the interface's own dipole and the other properties are unchecked.", "properties": {"barrier for holes": {"bar": "missed, with an error in a change of 0.63 eV, where 0.5 was allowed and predicting no change gives 1.03", "least_change_taken_as_resolved": "0.65 eV"}}, "failed": {"barrier for electrons": "an error in a change of 1.63 eV, against a bar of 0.50 and 1.60 for predicting no change"}}, "known_limit": "Against 12 measured cases on GaN and SiC, ten of this method's conduction edges were within about 0.8 eV, as often high as low. MgO's was about 3 eV too low, and that of an oxide of Al and Ti 1.5 eV too high. So a change in the barrier for electrons between insulators was no better than predicting none.", "caveats": ["By our own rule, a cell is partly crystallised if its cations' strongest Bragg peak is over half a perfect crystal's. Glassy ones have 0.15 to 0.4 of it, and some lie between.", "The hybrid's gaps of these glasses can miss those of real films by about 2 eV either way. Silica's is 9.9 eV against a measured 8.9 (Afanas'ev and Stesmans, 2000), and MgO's barriers on GaN are 2.3 eV for holes and 0.1 for electrons, against a measured 1.2 and 2.8 (Supardan and colleagues, 2019)."], "quench_ps": 13.8, "partly_crystallised": false, "density_g_cm3": 4.945, "optical_permittivity_zz": 4.286, "gap_ev": {"r2scan": 3.699, "hse06": 4.736, "dielectric_dependent_pbe0": 5.353, "dielectric_dependent_pbe0_with_vibrations": null}, "cations": {"La": {"anions_around": 7.889, "median_bond_angstrom": 2.517}, "Nb": {"anions_around": 5.667, "median_bond_angstrom": 1.977}}, "largest_force_left_ev_angstrom": 0.072, "structure_from_learned_potential": {"lattice_angstrom": [[11.399, 0.0, 0.0], [0.0, 11.399, 0.0], [0.0, 0.0, 11.399]], "sites_fractional": [["O", 0.7312, 0.7429, 0.6235], ["O", 0.7209, 0.5662, 0.4521], ["La", 0.3807, 0.767, 0.8311], ["La", 0.0902, 0.5525, 0.5951], ["O", 0.8995, 0.4075, 0.3731], ["O", 0.6483, 0.036, 0.1209], ["O", 0.2593, 0.098, 0.5622], ["O", 0.8428, 0.3338, 0.8421], ["Nb", 0.987, 0.5323, 0.2941], ["La", 0.3135, 0.3775, 0.2746], ["O", 0.0118, 0.4644, 0.7754], ["Nb", 0.0227, 0.2331, 0.1058], ["O", 0.8682, 0.3181, 0.6163], ["La", 0.8766, 0.8256, 0.4799], ["O", 0.9753, 0.7184, 0.6464], ["O", 0.3149, 0.4331, 0.5201], ["Nb", 0.1124, 0.832, 0.6786], ["O", 0.3073, 0.9549, 0.4069], ["O", 0.0133, 0.888, 0.7935], ["O", 0.1363, 0.4722, 0.3032], ["Nb", 0.2684, 0.0957, 0.7491], ["O", 0.7301, 0.7982, 0.1542], ["O", 0.2057, 0.2383, 0.1424], ["Nb", 0.2607, 0.2815, 0.551], ["Nb", 0.6321, 0.9973, 0.733], ["O", 0.4668, 0.9021, 0.9849], ["La", 0.7646, 0.1808, 0.2308], ["O", 0.1879, 0.2482, 0.4065], ["O", 0.0449, 0.295, 0.9185], ["O", 0.2365, 0.6433, 0.4875], ["O", 0.6476, 0.4029, 0.5808], ["O", 0.4131, 0.2248, 0.4364], ["La", 0.629, 0.6106, 0.2501], ["Nb", 0.6652, 0.5984, 0.6061], ["Nb", 0.427, 0.0674, 0.4698], ["O", 0.1216, 0.143, 0.7745], ["O", 0.5743, 0.0945, 0.8645], ["Nb", 0.8988, 0.7575, 0.153], ["O", 0.9844, 0.6289, 0.4214], ["O", 0.0932, 0.0826, 0.0331], ["Nb", 0.7175, 0.3462, 0.7367], ["Nb", 0.2108, 0.6423, 0.0993], ["Nb", 0.5244, 0.0437, 0.0112], ["Nb", 0.9923, 0.472, 0.9465], ["O", 0.4949, 0.611, 0.616], ["O", 0.2714, 0.9788, 0.1848], ["O", 0.3135, 0.5258, 0.1325], ["O", 0.3142, 0.0739, 0.9126], ["O", 0.7556, 0.9342, 0.825], ["O", 0.0456, 0.6515, 0.1656], ["O", 0.6703, 0.381, 0.3019], ["O", 0.946, 0.0741, 0.4907], ["O", 0.5038, 0.054, 0.6071], ["O", 0.8385, 0.6055, 0.2205], ["Nb", 0.9988, 0.2857, 0.7541], ["La", 0.1183, 0.0508, 0.3883], ["O", 0.9851, 0.183, 0.2534], ["O", 0.7626, 0.5316, 0.7191], ["Nb", 0.2598, 0.094, 0.074], ["O", 0.747, 0.9942, 0.595], ["O", 0.4068, 0.5729, 0.8933], ["O", 0.2001, 0.6968, 0.7151], ["O", 0.6856, 0.7924, 0.3796], ["O", 0.0811, 0.8897, 0.5271], ["O", 0.1271, 0.552, 0.9728], ["O", 0.2632, 0.7533, 0.0003], ["O", 0.6886, 0.1897, 0.6961], ["O", 0.9198, 0.8275, 0.0069], ["O", 0.3386, 0.2396, 0.7044], ["O", 0.9838, 0.3989, 0.1115], ["O", 0.5878, 0.5208, 0.0782], ["O", 0.5358, 0.8751, 0.74], ["O", 0.2556, 0.7405, 0.2433], ["O", 0.5034, 0.8172, 0.206], ["O", 0.6274, 0.668, 0.8604], ["Nb", 0.8301, 0.1385, 0.5785], ["Nb", 0.3663, 0.8436, 0.2913], ["O", 0.8749, 0.1758, 0.0544], ["O", 0.5956, 0.3928, 0.8375], ["O", 0.5236, 0.0002, 0.3497], ["Nb", 0.7476, 0.3864, 0.4403], ["O", 0.9488, 0.8503, 0.2719], ["Nb", 0.6553, 0.9038, 0.2692], ["Nb", 0.5577, 0.5368, 0.9212], ["O", 0.9144, 0.1369, 0.7307], ["La", 0.9239, 0.0206, 0.915], ["O", 0.4327, 0.7531, 0.4178], ["O", 0.1151, 0.3248, 0.6296], ["O", 0.7725, 0.0041, 0.3181], ["O", 0.4484, 0.5259, 0.3493], ["La", 0.8338, 0.7291, 0.8172], ["O", 0.8768, 0.5811, 0.9586], ["O", 0.2577, 0.9249, 0.7257], ["O", 0.4242, 0.1487, 0.097], ["Nb", 0.3889, 0.6034, 0.4811], ["O", 0.7481, 0.2155, 0.4459]]}, "structure_after_r2scan": {"lattice_angstrom": [[10.761, -0.43, -0.382], [-0.43, 11.65, -0.048], [-0.382, -0.048, 11.434]], "sites_fractional": [["O", 0.732, 0.7196, 0.6039], ["O", 0.7195, 0.5588, 0.4349], ["La", 0.4075, 0.7386, 0.8323], ["La", 0.0979, 0.5095, 0.5919], ["O", 0.81, 0.3983, 0.2885], ["O", 0.6311, 0.0361, 0.1387], ["O", 0.2483, 0.0847, 0.5699], ["O", 0.8459, 0.3383, 0.8475], ["Nb", 0.9544, 0.5105, 0.2576], ["La", 0.3087, 0.4184, 0.3218], ["O", 0.0343, 0.4554, 0.7814], ["Nb", 0.045, 0.2303, 0.0979], ["O", 0.8722, 0.3278, 0.6264], ["La", 0.8826, 0.7338, 0.4531], ["O", 0.9955, 0.6757, 0.6361], ["O", 0.3223, 0.4285, 0.5478], ["Nb", 0.117, 0.8106, 0.6652], ["O", 0.2835, 0.007, 0.3691], ["O", 0.0229, 0.8482, 0.786], ["O", 0.1061, 0.4521, 0.2563], ["Nb", 0.2868, 0.076, 0.7486], ["O", 0.7341, 0.828, 0.1648], ["O", 0.2381, 0.2639, 0.154], ["Nb", 0.281, 0.2752, 0.5689], ["Nb", 0.6438, 0.982, 0.7269], ["O", 0.487, 0.8821, 0.9749], ["La", 0.7768, 0.197, 0.2016], ["O", 0.1985, 0.2536, 0.4194], ["O", 0.0635, 0.2835, 0.9204], ["O", 0.2323, 0.5926, 0.4295], ["O", 0.6229, 0.405, 0.5644], ["O", 0.4351, 0.2169, 0.4819], ["La", 0.5924, 0.6381, 0.2452], ["Nb", 0.6295, 0.5866, 0.5842], ["Nb", 0.4199, 0.0615, 0.4898], ["O", 0.1316, 0.1141, 0.7804], ["O", 0.6164, 0.072, 0.8713], ["Nb", 0.9002, 0.7764, 0.1578], ["O", 0.9761, 0.5549, 0.4138], ["O", 0.13, 0.0964, 0.0374], ["Nb", 0.7115, 0.3554, 0.7352], ["Nb", 0.2114, 0.6422, 0.1084], ["Nb", 0.5255, 0.0315, 0.997], ["Nb", 0.9817, 0.4569, 0.9413], ["O", 0.4814, 0.6287, 0.6506], ["O", 0.3518, 0.0077, 0.156], ["O", 0.347, 0.5801, 0.1882], ["O", 0.3484, 0.07, 0.9188], ["O", 0.7807, 0.9194, 0.805], ["O", 0.0293, 0.6448, 0.1619], ["O", 0.5429, 0.3985, 0.3093], ["O", 0.9557, 0.1347, 0.52], ["O", 0.4676, 0.0368, 0.6461], ["O", 0.8255, 0.6395, 0.2413], ["Nb", 0.0059, 0.2717, 0.7591], ["La", 0.0756, 0.0549, 0.3941], ["O", 0.0008, 0.1973, 0.2481], ["O", 0.7307, 0.5307, 0.7169], ["Nb", 0.3111, 0.1408, 0.0793], ["O", 0.7224, 0.016, 0.5819], ["O", 0.4047, 0.5461, 0.9063], ["O", 0.2452, 0.6874, 0.6489], ["O", 0.6925, 0.8065, 0.3843], ["O", 0.0583, 0.8788, 0.5305], ["O", 0.1368, 0.5156, 0.0099], ["O", 0.2586, 0.729, 0.9901], ["O", 0.6688, 0.2074, 0.6785], ["O", 0.9266, 0.8262, 0.0073], ["O", 0.3564, 0.2266, 0.7226], ["O", 0.9428, 0.3724, 0.0897], ["O", 0.6038, 0.5153, 0.0884], ["O", 0.5509, 0.85, 0.7188], ["O", 0.2277, 0.7865, 0.2212], ["O", 0.4955, 0.8233, 0.2283], ["O", 0.6247, 0.6674, 0.8862], ["Nb", 0.8051, 0.1661, 0.5651], ["Nb", 0.3535, 0.884, 0.2803], ["O", 0.896, 0.141, 0.0452], ["O", 0.5959, 0.3807, 0.8456], ["O", 0.5277, 0.0012, 0.3766], ["Nb", 0.6788, 0.3926, 0.4066], ["O", 0.9751, 0.8639, 0.2788], ["Nb", 0.6644, 0.9274, 0.2868], ["Nb", 0.5663, 0.5214, 0.9312], ["O", 0.8955, 0.1403, 0.7417], ["La", 0.9666, 0.0073, 0.9009], ["O", 0.3707, 0.8164, 0.4459], ["O", 0.1274, 0.3063, 0.6451], ["O", 0.7971, 0.0337, 0.3207], ["O", 0.4906, 0.6023, 0.4354], ["La", 0.8296, 0.7181, 0.8085], ["O", 0.8784, 0.5711, 0.9451], ["O", 0.2658, 0.9032, 0.7342], ["O", 0.4757, 0.1939, 0.0681], ["Nb", 0.3608, 0.6707, 0.512], ["O", 0.7218, 0.2332, 0.4268]]}, "notes_on_the_results": {"why_null": "Values of dielectric_dependent_pbe0_with_vibrations that aren't known to be sound are left out."}, "run_times": ["r²SCAN and HSE06 on the channel's crystal in our DFT code (8 atoms): 8 s on 16 vCPUs (Intel Xeon).", "melt and quench of the insulator on the channel with PET-MAD, 10 runs (276 atoms): 1,242 to 2,063 s each on 16 vCPUs (AMD EPYC).", "r²SCAN relaxation of the stack in our DFT code, 10 runs (372 atoms): 257 to 844 s each on 16 vCPUs (AMD EPYC, Intel Xeon).", "melt, quench and vibrations of the glass with PET-MAD, on its energy's gradient, 6 runs (96 atoms): 3,297 to 3,760 s each on 4 vCPUs (AMD EPYC).", "r²SCAN relaxation of the glass in our DFT code, 6 runs (96 atoms): 187 to 594 s each on 16 vCPUs (AMD EPYC).", "levels of the glass in our DFT code, once with HSE06 and twice with dielectric-dependent PBE0, 6 runs (96 atoms): 246 to 633 s each on 16 vCPUs (AMD EPYC, Intel Xeon)."]}